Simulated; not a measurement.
{"formula": "Nb3Sb2Te5", "space_group": "I-43m", "property": "point defect", "of": {"defect": "O on Te's site", "site": ["Te", "12d", 0.25, 0.5, 0]}, "method": {"name": "r²SCAN supercell at one k-point, searched from several starting structures in PBEsol, corrected for its size, and set against HSE06's band edges", "program": "VASP 6.6.1, with our DFT code for the band edges and the permittivity, and pydefect 0.10.1 for the correction", "known_error": "This sort of defect wasn't checked systematically, but donors' levels deeper than 0.1 eV were 0.4 eV from measured ones on average, and anion vacancies' 0.6 eV; formation energies were 0.5 eV off for Schottky and Frenkel pairs, nearly all in halides, and a like calculation of neutral oxygen vacancies was 0.8 eV off."}, "notes": ["O₂ is taken as no richer than at 1000 K and 1 bar, and all else is at 0 K.", "An electron that might trap itself beside it wasn't sought. Only the nearest neighbours are listed, so longer bonds may be left out."], "caution": "Some of these results are doubtful; see the notes after them.", "values": {"host_band_gap_eV": 1.25, "stable_charges": [1, 0, -1, -2], "transition_levels": [{"charges": "+1/0", "above_valence_band_eV": 0.42, "below_conduction_band_eV": 0.83}, {"charges": "0/-1", "above_valence_band_eV": 0.85, "below_conduction_band_eV": 0.4}, {"charges": "-1/-2", "above_valence_band_eV": 1.2, "below_conduction_band_eV": 0.05}], "formation_energy_with_fermi_level_at_valence_band_top_eV": {"+1": 2.8, "0": 3.21, "-1": 4.06, "-2": 5.26}, "formation_energy_with_fermi_level_in_mid_gap_eV": 3.21, "growth_for_these_energies": {"favours_the_defect": "most", "chemical_potentials_from_elements_at_0_K_eV": {"O": -3.71, "Te": -0.36}, "in_equilibrium_with": ["the phases into which the crystal would decompose, in its place", "elemental Sb", "solid NbSb₂ from the Materials Project", "solid NbO₂ from the Materials Project"]}, "unpaired_electrons": {"+1": 1, "0": 0, "-1": 1, "-2": 0}, "capture_of_a_carrier": {"charge_before": 1, "captures": "electron", "zero_phonon_line_eV": 0.83, "relaxation_energy_eV": 0.09, "mean_phonon_energy_meV": 40, "huang_rhys_factor": 2.1, "classical_barrier_to_nonradiative_capture_eV": 1.62, "emission_peak_if_radiative_eV": 0.75, "emission_width_at_300_K_eV": 0.17}}, "structure": {"cell": {"a": 9.892}, "sites": [["Nb", "12e", 0.3429, 0, 0], ["Sb", "8c", 0.1659, 0.1659, 0.1659], ["Te", "8c", 0.3368, 0.3368, 0.3368], ["Te", "12d", 0.25, 0.5, 0]], "relaxed_in": "r²SCAN", "starting_structure": "a calculated one from the Materials Project"}, "ground_state": {"method": "r²SCAN", "program": "our DFT code", "energy_above_hull_meV_per_atom": 6, "magnetic_order": "none"}, "notes_on_the_results": {"notes": ["Charges from +2 to −2 were calculated, in a supercell of 60 atoms whose images lie 9.9 Å apart. There, at one mean-value k-point, away from Γ, VASP relaxed 14 defect structures with PBEsol, and then, with r²SCAN, the best at each charge that the defect held. A relaxation stops, often at its first step in the second functional, once it is predicted to gain under 4 meV more in the first or 8 meV in the second, and that gain is counted. One that runs out of steps may have up to 50 meV left. The size correction (after Kumagai and Oba) uses a static permittivity of 24. Of two sites it is on the one that is lowest at a charge of 0, by 0.84 eV in PBEsol. Its other charges were started only there, and on another site its levels may differ.", "Aligned by the mean electrostatic potential, HSE06's valence-band top lies 0.21 eV below r²SCAN's, and its conduction-band bottom 0.01 eV below r²SCAN's, whose gap is 1.05 eV with the supercell's settings. These values leave out spin–orbit coupling, which narrows the ground state's gap by 0.08 eV. Unless it is said below, a deep level stays put while those edges move, so its depth changes by that edge's shift.", "At a charge of 0, it has 2 Nb at 2.04 Å and 2 Te at 2.93 Å, where Te had 4 Nb at 2.92 Å and 4 Te at 3.50 Å (of which 2 Nb are now 3.91 Å away and 2 Te are now 4.19 Å away), and lies 1.0 Å off the site. At a charge of −1, with one unpaired electron and 58% of the atoms' spin on two Nb, it has 2 Nb at 2.04 Å and 2 Te at 2.93 Å, where Te had 4 Nb at 2.92 Å and 4 Te at 3.50 Å (of which 2 Nb are now 3.94 Å away and 2 Te are now 4.19 Å away), and lies 1.1 Å off the site. At a charge of +1, with one unpaired electron and 63% of the atoms' spin on four Nb, it has 2 Nb at 2.01 Å and 2 Te at 2.90 Å, where Te had 4 Nb at 2.92 Å and 4 Te at 3.50 Å (of which 2 Nb are now 3.99 Å away and 2 Te are now 4.26 Å away), and lies 1.1 Å off the site. At a charge of −2, it has 2 Nb at 2.04 Å and 2 Te at 2.91 to 2.94 Å, where Te had 4 Nb at 2.92 Å and 4 Te at 3.50 Å (of which 2 Nb are now 3.97 to 3.99 Å away and 2 Te are now 4.17 Å away), and lies 1.1 Å off the site.", "These energies put the crystal 6 meV per atom above its competing phases of other formulas, which is within the functional's error, so it is taken as level with them, which narrows the chemical potentials' range or fixes them.", "At a charge of +1 the defect can capture an electron from the conduction-band bottom, which frees 0.83 eV. The atoms then move, by 1.1 amu^½ Å in mass-weighted distance, and give 0.09 eV to phonons, so the emission peaks at 0.75 eV. By the forces that set off that motion, the phonons' mean energy is 40 meV, and so the Huang–Rhys factor is 2.1. That makes the band 0.14 eV wide at half its height in the cold, and 0.17 eV at 300 K. The two states' parabolas cross 1.6 eV up, which is the classical barrier to capture without light. Any error in HSE06's gap passes into these energies. Stiff modes rule the phonons' mean energy, so the Huang–Rhys factor is a lower bound. In our tests in GaN, this method's emission peaks were 0.15 to 0.9 eV too low.", "That near the conduction-band bottom, and at so high a charge, (−1/−2) may not lie in the gap at all, given the error of the correction for the cell's size.", "These numbers aren't settled, and are only for information. With the Fermi level at the valence-band top, the formation energy came out at 2.94 eV at a charge of +2.", "The remaining notes are on the crystal's structure and ground state.", "Without spin–orbit coupling, a narrow gap in r²SCAN of a compound of Sb, Te, Hg or Tl can be too wide as well as too narrow."]}, "run_times": {"this_property": ["Our DFT code, HSE06 single point with band energies (20 atoms, 32 k-points, bands at 4 k-points): 3.6 min on 16 vCPUs (AMD EPYC).", "Our DFT code, r²SCAN single point with band energies (20 atoms, 4×4×4 k-mesh, bands at 4 k-points): 28 s on 4 vCPUs (AMD EPYC).", "Our DFT code, r²SCAN DFPT Γ-point phonons, permittivity and Born charges with their ground state (20 atoms, 4×4×4 k-mesh, further k-points of its own for the field's response): 3.5 min on 16 vCPUs (AMD EPYC).", "pydefect, finite-size charge corrections, 16 runs: 2 to 4 s each on 4 vCPUs, summing to 44 s.", "Its runs, timed or not, include those on the perfect crystal, and any on an element, but not those behind its hull of competing phases."]}}